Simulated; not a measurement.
{"series": "Wet etching of SiF₃–OSi(OH)₃, with 3 further water molecules", "what_changes": "the etchant", "about": "These values are gathered from the members' own records, and the series may have further members that aren't given here. A pair of members is compared in the methods that have both. The methods disagree on it if two put it in opposite orders, each by more than any stated margin, and it's otherwise too close to tell if one is within that margin. Signs are counted likewise. A percentage is null where the mean size is within the margin. Agreement between methods doesn't show that they're right.", "quantities": [{"quantity": "the free-energy barrier at 25 °C, in kJ/mol, as the largest rise from the separate reactants, their complex or an intermediate", "methods_and_checks": ["Each cluster is a free molecule, whose name gives the bond that breaks after a dash, or as atoms 1 and 2 of its SMILES, and one step's rate isn't a film's etch rate. The functionals' values are def2-TZVPD single points by PySCF 2.15.1, in SMD water unless another continuum is named, on B3LYP-D4's structures, which a learned potential proposed, and with B3LYP-D4's vibrations. Any CCSD(T) is Psi4 1.11's DLPNO, with MP2's correction to the basis limit and ωB97M-V's solvation. The separate reactants are the cluster alone, and the etchant with its waters, each at 1 mol/L but for water, which is pure. Every method's barrier is along the path whose top is the lowest found by ωB97M-V, though it may start from a minimum beside that path, and every method's highest free energy is on that same path, which needn't be the lowest by the other methods. These calculations missed their check against measurements. ωB97M-V's barriers are 13 kJ/mol (17%) off on average for molecules in water, and order 49 of 53 clearly different pairs rightly, but its differences are about as far off as the measured ones are large. Against films' etch rates it's 27 kJ/mol (30%) off for Si, Ge and their compounds, and 44 (54%) too low for metals' oxides. It orders only 24 of 35 clear pairs of films rightly, and wrongly makes nitride faster than silica in dilute HF, and Ge slower than Si in H₂O₂.", {"for": ["OH⁻", "H₃O⁺ (hydrolysis)", "water, helped by HF", "water, helped by H₃PO₄", "water, helped by H₂PO₄⁻", "water, helped by H₂SO₄", "water, helped by NH₃", "water, helped by NH₄⁺", "water, helped by ethylenediamine", "OH⁻ with N(CH₃)₄⁺", "water, helped by acetic acid"], "about": "Water's own path also runs in such a bath, so a barrier above water's doesn't mean that this etchant slows the step."}, {"for": ["H₃O⁺ (hydrolysis)"], "about": "H₃O⁺ has to stay beside the bond, and one of its own few waters attacks, so its barrier is probably higher than in a bath. "}, {"for": ["two HF", "HF with H₃O⁺", "F⁻ with NH₄⁺", "HF₂⁻ with NH₄⁺", "HF with HCl", "HF with acetic acid", "HF with H₃PO₄", "H₃PO₄ with H₃O⁺", "H₂SO₄", "water, helped by H₂SO₄", "HCl", "OH⁻ with N(CH₃)₄⁺"], "about": "The etchant's parts start together, and the cost of bringing them together from a dilute bath is left out."}], "members": [{"member": "water", "note": "Associative.", "ωB97M-V": 27.2, "PBE0-D3(BJ)": 28.9, "r²SCAN-D4": 22.9, "LC-ωPBE-D3(BJ)": 29.9, "CCSD(T)": 42.0, "ωB97M-V in C-PCM": 38.0}, {"member": "OH⁻", "note": "Associative. Its record lists a doubt.", "ωB97M-V": 69.9, "PBE0-D3(BJ)": 68.9, "r²SCAN-D4": 58.2, "LC-ωPBE-D3(BJ)": 64.9, "CCSD(T)": 84.6, "ωB97M-V in C-PCM": 77.0}, {"member": "H₃O⁺ (hydrolysis)", "note": "Associative.", "PBE0-D3(BJ)": 68.4, "r²SCAN-D4": 63.3, "LC-ωPBE-D3(BJ)": 72.7, "CCSD(T)": 83.1, "ωB97M-V in C-PCM": 83.0}, {"member": "HF", "note": "Associative.", "ωB97M-V": 27.2, "PBE0-D3(BJ)": 35.4, "r²SCAN-D4": 28.3, "LC-ωPBE-D3(BJ)": 31.3, "CCSD(T)": 35.8, "ωB97M-V in C-PCM": 34.0}, {"member": "F⁻", "note": "Associative.", "ωB97M-V": 42.2, "PBE0-D3(BJ)": 42.9, "r²SCAN-D4": 31.6, "LC-ωPBE-D3(BJ)": 37.9, "CCSD(T)": 57.0, "ωB97M-V in C-PCM": 49.3}, {"member": "HF₂⁻", "note": "Associative. Its record lists a doubt.", "ωB97M-V": 23.6, "PBE0-D3(BJ)": 33.5, "r²SCAN-D4": 28.2, "LC-ωPBE-D3(BJ)": 30.2, "CCSD(T)": 27.4, "ωB97M-V in C-PCM": 24.0}, {"member": "two HF", "note": "Associative. Its zero leaves out the coming together of HF and HF from a dilute bath, whose free energy is +4 kJ/mol by ωB97M-V at 1 mol/L, from three waters round each.", "ωB97M-V": 39.1, "r²SCAN-D4": 34.0, "LC-ωPBE-D3(BJ)": 40.6, "ωB97M-V in C-PCM": 52.7}, {"member": "H₂F₃⁻", "note": "Associative.", "ωB97M-V": 16.7, "PBE0-D3(BJ)": 27.1, "r²SCAN-D4": 22.8, "LC-ωPBE-D3(BJ)": 21.2, "ωB97M-V in C-PCM": 23.4}, {"member": "HF with H₃O⁺", "note": "Associative. Its zero leaves out the coming together of HF and H₃O⁺ from a dilute bath, whose free energy is +21 kJ/mol by ωB97M-V at 1 mol/L, from three waters round each.", "ωB97M-V": 38.9, "PBE0-D3(BJ)": 47.1, "r²SCAN-D4": 39.4, "LC-ωPBE-D3(BJ)": 44.4, "CCSD(T)": 50.3, "ωB97M-V in C-PCM": 57.9}, {"member": "F⁻ with NH₄⁺", "note": "Associative. Its zero leaves out the coming together of F⁻ and NH₄⁺ from a dilute bath, whose free energy is −6 kJ/mol by ωB97M-V at 1 mol/L, from three waters round each.", "ωB97M-V": 39.2, "PBE0-D3(BJ)": 42.5, "r²SCAN-D4": 31.3, "LC-ωPBE-D3(BJ)": 36.4, "ωB97M-V in C-PCM": 44.0}, {"member": "HF₂⁻ with NH₄⁺", "note": "Associative. Its zero leaves out the coming together of HF₂⁻ and NH₄⁺ from a dilute bath, whose free energy is +11 kJ/mol by ωB97M-V at 1 mol/L, from three waters round each.", "ωB97M-V": 16.8, "PBE0-D3(BJ)": 27.7, "r²SCAN-D4": 20.9, "LC-ωPBE-D3(BJ)": 23.8, "ωB97M-V in C-PCM": 24.3}, {"member": "HF with HCl", "note": "Associative. Its zero leaves out the coming together of Cl⁻, H₃O⁺ and HF from a dilute bath, whose free energy is +45 kJ/mol by ωB97M-V at 1 mol/L, from three waters round each.", "ωB97M-V": 27.9, "PBE0-D3(BJ)": 37.7, "r²SCAN-D4": 26.7, "LC-ωPBE-D3(BJ)": 34.3, "ωB97M-V in C-PCM": 41.5}, {"member": "HF with acetic acid", "note": "Associative. Its zero leaves out the coming together of C₂H₄O₂ and HF from a dilute bath, whose free energy is +5 kJ/mol by ωB97M-V at 1 mol/L, from three waters round each.", "ωB97M-V": 25.1, "PBE0-D3(BJ)": 27.6, "r²SCAN-D4": 19.4, "LC-ωPBE-D3(BJ)": 28.3, "ωB97M-V in C-PCM": 33.6}, {"member": "HF with H₃PO₄", "note": "Associative. Its zero leaves out the coming together of HF and H₃PO₄ from a dilute bath, whose free energy is +3 kJ/mol by ωB97M-V at 1 mol/L, from three waters round each.", "ωB97M-V": 34.6, "PBE0-D3(BJ)": 38.9, "r²SCAN-D4": 28.3, "LC-ωPBE-D3(BJ)": 35.5, "ωB97M-V in C-PCM": 49.7}, {"member": "water, helped by HF", "note": "Associative. Its record lists a doubt.", "ωB97M-V": 36.6, "PBE0-D3(BJ)": 38.8, "r²SCAN-D4": 29.2, "LC-ωPBE-D3(BJ)": 39.8, "ωB97M-V in C-PCM": 54.8}, {"member": "H₃PO₄", "note": "Associative.", "PBE0-D3(BJ)": 44.6, "r²SCAN-D4": 34.1, "LC-ωPBE-D3(BJ)": 41.8, "ωB97M-V in C-PCM": 48.8}, {"member": "H₂PO₄⁻", "note": "Associative.", "ωB97M-V": 35.1, "PBE0-D3(BJ)": 41.5, "r²SCAN-D4": 36.3, "LC-ωPBE-D3(BJ)": 36.9, "ωB97M-V in C-PCM": 40.9}, {"member": "H₃PO₄ with H₃O⁺", "note": "Associative. Its zero leaves out the coming together of H₃PO₄ and H₃O⁺ from a dilute bath, whose free energy is +10 kJ/mol by ωB97M-V at 1 mol/L, from three waters round each.", "ωB97M-V": 64.2, "PBE0-D3(BJ)": 65.4, "r²SCAN-D4": 59.2, "LC-ωPBE-D3(BJ)": 66.8, "ωB97M-V in C-PCM": 79.0}, {"member": "water, helped by H₃PO₄", "note": "Associative.", "ωB97M-V": 39.8, "PBE0-D3(BJ)": 43.5, "r²SCAN-D4": 35.7, "LC-ωPBE-D3(BJ)": 40.7, "ωB97M-V in C-PCM": 48.9}, {"member": "water, helped by H₂PO₄⁻", "note": "Associative. Its record lists a doubt.", "ωB97M-V": 45.6, "PBE0-D3(BJ)": 49.0, "r²SCAN-D4": 49.7, "LC-ωPBE-D3(BJ)": 48.7, "ωB97M-V in C-PCM": 56.2}, {"member": "H₂SO₄", "note": "Associative. Its zero leaves out the coming together of HSO₄⁻ and H₃O⁺ from a dilute bath, whose free energy is +21 kJ/mol by ωB97M-V at 1 mol/L, from three waters round each.", "ωB97M-V": 58.3, "PBE0-D3(BJ)": 64.1, "r²SCAN-D4": 57.9, "LC-ωPBE-D3(BJ)": 60.6, "ωB97M-V in C-PCM": 62.3}, {"member": "water, helped by H₂SO₄", "note": "Associative. Its zero leaves out the coming together of HSO₄⁻ and H₃O⁺ from a dilute bath, whose free energy is +13 kJ/mol by ωB97M-V at 1 mol/L, from three waters round each. Its record lists a doubt.", "ωB97M-V": 46.3, "PBE0-D3(BJ)": 51.4, "r²SCAN-D4": 44.7, "LC-ωPBE-D3(BJ)": 47.1, "ωB97M-V in C-PCM": 64.0}, {"member": "HCl", "note": "Associative. Its zero leaves out the coming together of Cl⁻ and H₃O⁺ from a dilute bath, whose free energy is +22 kJ/mol by ωB97M-V at 1 mol/L, from three waters round each.", "ωB97M-V": 71.5, "PBE0-D3(BJ)": 78.3, "r²SCAN-D4": 74.9, "LC-ωPBE-D3(BJ)": 74.0, "ωB97M-V in C-PCM": 78.6}, {"member": "water, helped by NH₃", "note": "Associative.", "ωB97M-V": 64.8, "PBE0-D3(BJ)": 63.1, "r²SCAN-D4": 58.2, "LC-ωPBE-D3(BJ)": 60.5, "ωB97M-V in C-PCM": 71.8}, {"member": "water, helped by NH₄⁺", "note": "Associative.", "ωB97M-V": 48.0, "PBE0-D3(BJ)": 46.9, "r²SCAN-D4": 36.5, "LC-ωPBE-D3(BJ)": 52.7, "ωB97M-V in C-PCM": 55.9}, {"member": "water, helped by ethylenediamine", "note": "Associative.", "ωB97M-V": 38.9, "PBE0-D3(BJ)": 47.0, "r²SCAN-D4": 42.5, "LC-ωPBE-D3(BJ)": 41.1, "ωB97M-V in C-PCM": 41.7}, {"member": "OH⁻ with N(CH₃)₄⁺", "note": "Associative. Its zero leaves out the coming together of C₄H₁₂N⁺ and OH⁻ from a dilute bath, whose free energy is +6 kJ/mol by ωB97M-V at 1 mol/L, from three waters round each. Its record lists a doubt.", "ωB97M-V": 69.3, "PBE0-D3(BJ)": 67.5, "r²SCAN-D4": 58.1, "LC-ωPBE-D3(BJ)": 64.3, "ωB97M-V in C-PCM": 78.4}, {"member": "NH₂O⁻", "note": "Associative.", "ωB97M-V": 54.0, "PBE0-D3(BJ)": 59.7, "r²SCAN-D4": 51.4, "LC-ωPBE-D3(BJ)": 55.4, "ωB97M-V in C-PCM": 55.1}, {"member": "NH₂OH, by its O", "note": "Associative. Its record lists a doubt.", "ωB97M-V": 42.5, "PBE0-D3(BJ)": 48.0, "r²SCAN-D4": 40.3, "LC-ωPBE-D3(BJ)": 42.2, "ωB97M-V in C-PCM": 43.5}, {"member": "HO₂⁻, keeping its O–O bond", "note": "Associative. Its record lists a doubt.", "ωB97M-V": 45.2, "PBE0-D3(BJ)": 48.0, "r²SCAN-D4": 41.6, "LC-ωPBE-D3(BJ)": 42.9, "ωB97M-V in C-PCM": 55.5}, {"member": "H₂O₂, keeping its O–O bond", "note": "Associative.", "ωB97M-V": 56.1, "PBE0-D3(BJ)": 59.6, "r²SCAN-D4": 44.9, "LC-ωPBE-D3(BJ)": 59.0, "ωB97M-V in C-PCM": 64.6}, {"member": "acetic acid", "note": "Associative.", "ωB97M-V": 48.8, "PBE0-D3(BJ)": 53.8, "r²SCAN-D4": 41.7, "LC-ωPBE-D3(BJ)": 49.9, "ωB97M-V in C-PCM": 61.9}, {"member": "water, helped by acetic acid", "note": "Associative. Its record lists a doubt.", "ωB97M-V": 40.1, "r²SCAN-D4": 33.4, "LC-ωPBE-D3(BJ)": 42.6, "ωB97M-V in C-PCM": 46.6}]}, {"quantity": "the path's highest free energy above the separate reactants at 25 °C, in kJ/mol", "methods_and_checks": ["Each cluster is a free molecule, whose name gives the bond that breaks after a dash, or as atoms 1 and 2 of its SMILES, and one step's rate isn't a film's etch rate. The functionals' values are def2-TZVPD single points by PySCF 2.15.1, in SMD water unless another continuum is named, on B3LYP-D4's structures, which a learned potential proposed, and with B3LYP-D4's vibrations. Any CCSD(T) is Psi4 1.11's DLPNO, with MP2's correction to the basis limit and ωB97M-V's solvation. The separate reactants are the cluster alone, and the etchant with its waters, each at 1 mol/L but for water, which is pure. Every method's barrier is along the path whose top is the lowest found by ωB97M-V, though it may start from a minimum beside that path, and every method's highest free energy is on that same path, which needn't be the lowest by the other methods. These calculations missed their check against measurements. ωB97M-V's barriers are 13 kJ/mol (17%) off on average for molecules in water, and order 49 of 53 clearly different pairs rightly, but its differences are about as far off as the measured ones are large. Against films' etch rates it's 27 kJ/mol (30%) off for Si, Ge and their compounds, and 44 (54%) too low for metals' oxides. It orders only 24 of 35 clear pairs of films rightly, and wrongly makes nitride faster than silica in dilute HF, and Ge slower than Si in H₂O₂.", {"for": ["OH⁻", "H₃O⁺ (hydrolysis)", "water, helped by HF", "water, helped by H₃PO₄", "water, helped by H₂PO₄⁻", "water, helped by H₂SO₄", "water, helped by NH₃", "water, helped by NH₄⁺", "water, helped by ethylenediamine", "OH⁻ with N(CH₃)₄⁺", "water, helped by acetic acid"], "about": "Water's own path also runs in such a bath, so a barrier above water's doesn't mean that this etchant slows the step."}, {"for": ["H₃O⁺ (hydrolysis)"], "about": "H₃O⁺ has to stay beside the bond, and one of its own few waters attacks, so its barrier is probably higher than in a bath. "}, {"for": ["two HF", "HF with H₃O⁺", "F⁻ with NH₄⁺", "HF₂⁻ with NH₄⁺", "HF with HCl", "HF with acetic acid", "HF with H₃PO₄", "H₃PO₄ with H₃O⁺", "H₂SO₄", "water, helped by H₂SO₄", "HCl", "OH⁻ with N(CH₃)₄⁺"], "about": "The etchant's parts start together, and the cost of bringing them together from a dilute bath is left out."}], "members": [{"member": "water", "ωB97M-V": 27.2, "PBE0-D3(BJ)": 28.9, "r²SCAN-D4": 20.9, "LC-ωPBE-D3(BJ)": 29.9, "CCSD(T)": 42.0, "ωB97M-V in C-PCM": 38.0}, {"member": "OH⁻", "ωB97M-V": -19.4, "PBE0-D3(BJ)": -14.4, "r²SCAN-D4": -21.7, "LC-ωPBE-D3(BJ)": -13.8, "CCSD(T)": 1.2, "ωB97M-V in C-PCM": -17.0}, {"member": "H₃O⁺ (hydrolysis)", "PBE0-D3(BJ)": 68.4, "r²SCAN-D4": 63.3, "LC-ωPBE-D3(BJ)": 72.7, "CCSD(T)": 83.1, "ωB97M-V in C-PCM": 83.0}, {"member": "HF", "ωB97M-V": 24.3, "PBE0-D3(BJ)": 28.1, "r²SCAN-D4": 19.2, "LC-ωPBE-D3(BJ)": 27.0, "CCSD(T)": 35.8, "ωB97M-V in C-PCM": 34.0}, {"member": "F⁻", "ωB97M-V": 9.0, "PBE0-D3(BJ)": 4.9, "r²SCAN-D4": -1.7, "LC-ωPBE-D3(BJ)": 11.7, "CCSD(T)": 20.3, "ωB97M-V in C-PCM": 6.2}, {"member": "HF₂⁻", "ωB97M-V": 16.5, "PBE0-D3(BJ)": 17.1, "r²SCAN-D4": 6.7, "LC-ωPBE-D3(BJ)": 25.2, "CCSD(T)": 26.6, "ωB97M-V in C-PCM": 10.7}, {"member": "two HF", "ωB97M-V": 39.1, "r²SCAN-D4": 27.3, "LC-ωPBE-D3(BJ)": 40.6, "ωB97M-V in C-PCM": 52.7}, {"member": "H₂F₃⁻", "ωB97M-V": 11.0, "PBE0-D3(BJ)": 10.4, "r²SCAN-D4": -4.0, "LC-ωPBE-D3(BJ)": 17.6, "ωB97M-V in C-PCM": 19.9}, {"member": "HF with H₃O⁺", "ωB97M-V": 38.9, "PBE0-D3(BJ)": 47.1, "r²SCAN-D4": 39.4, "LC-ωPBE-D3(BJ)": 44.4, "CCSD(T)": 50.3, "ωB97M-V in C-PCM": 57.9}, {"member": "F⁻ with NH₄⁺", "ωB97M-V": 22.4, "PBE0-D3(BJ)": 22.9, "r²SCAN-D4": 14.4, "LC-ωPBE-D3(BJ)": 29.5, "ωB97M-V in C-PCM": 17.3}, {"member": "HF₂⁻ with NH₄⁺", "ωB97M-V": 13.6, "PBE0-D3(BJ)": 15.2, "r²SCAN-D4": 7.6, "LC-ωPBE-D3(BJ)": 19.4, "ωB97M-V in C-PCM": 16.5}, {"member": "HF with HCl", "ωB97M-V": 27.9, "PBE0-D3(BJ)": 37.7, "r²SCAN-D4": 26.7, "LC-ωPBE-D3(BJ)": 34.3, "ωB97M-V in C-PCM": 41.5}, {"member": "HF with acetic acid", "ωB97M-V": 25.1, "PBE0-D3(BJ)": 27.6, "r²SCAN-D4": 19.4, "LC-ωPBE-D3(BJ)": 28.3, "ωB97M-V in C-PCM": 33.6}, {"member": "HF with H₃PO₄", "ωB97M-V": 34.6, "PBE0-D3(BJ)": 38.9, "r²SCAN-D4": 25.6, "LC-ωPBE-D3(BJ)": 35.5, "ωB97M-V in C-PCM": 49.7}, {"member": "water, helped by HF", "ωB97M-V": 36.6, "PBE0-D3(BJ)": 38.8, "r²SCAN-D4": 29.2, "LC-ωPBE-D3(BJ)": 39.8, "ωB97M-V in C-PCM": 54.8}, {"member": "H₃PO₄", "PBE0-D3(BJ)": 44.6, "r²SCAN-D4": 34.1, "LC-ωPBE-D3(BJ)": 41.8, "ωB97M-V in C-PCM": 48.8}, {"member": "H₂PO₄⁻", "ωB97M-V": 4.6, "PBE0-D3(BJ)": 12.9, "r²SCAN-D4": 3.5, "LC-ωPBE-D3(BJ)": 5.2, "ωB97M-V in C-PCM": 4.6}, {"member": "H₃PO₄ with H₃O⁺", "ωB97M-V": 64.2, "PBE0-D3(BJ)": 65.4, "r²SCAN-D4": 59.2, "LC-ωPBE-D3(BJ)": 66.8, "ωB97M-V in C-PCM": 79.0}, {"member": "water, helped by H₃PO₄", "ωB97M-V": 39.8, "PBE0-D3(BJ)": 43.5, "r²SCAN-D4": 35.7, "LC-ωPBE-D3(BJ)": 40.7, "ωB97M-V in C-PCM": 48.9}, {"member": "water, helped by H₂PO₄⁻", "ωB97M-V": 20.0, "PBE0-D3(BJ)": 20.5, "r²SCAN-D4": 16.0, "LC-ωPBE-D3(BJ)": 20.6, "ωB97M-V in C-PCM": 24.0}, {"member": "H₂SO₄", "ωB97M-V": 58.3, "PBE0-D3(BJ)": 64.1, "r²SCAN-D4": 57.9, "LC-ωPBE-D3(BJ)": 60.6, "ωB97M-V in C-PCM": 62.3}, {"member": "water, helped by H₂SO₄", "ωB97M-V": 46.3, "PBE0-D3(BJ)": 51.4, "r²SCAN-D4": 44.7, "LC-ωPBE-D3(BJ)": 47.1, "ωB97M-V in C-PCM": 64.0}, {"member": "HCl", "ωB97M-V": 71.5, "PBE0-D3(BJ)": 78.3, "r²SCAN-D4": 74.9, "LC-ωPBE-D3(BJ)": 74.0, "ωB97M-V in C-PCM": 78.6}, {"member": "water, helped by NH₃", "ωB97M-V": 14.8, "PBE0-D3(BJ)": 14.4, "r²SCAN-D4": 4.0, "LC-ωPBE-D3(BJ)": 13.7, "ωB97M-V in C-PCM": 26.3}, {"member": "water, helped by NH₄⁺", "ωB97M-V": 48.0, "PBE0-D3(BJ)": 46.9, "r²SCAN-D4": 36.5, "LC-ωPBE-D3(BJ)": 52.7, "ωB97M-V in C-PCM": 55.9}, {"member": "water, helped by ethylenediamine", "ωB97M-V": 4.2, "PBE0-D3(BJ)": 0.7, "r²SCAN-D4": -3.9, "LC-ωPBE-D3(BJ)": 2.4, "ωB97M-V in C-PCM": 6.9}, {"member": "OH⁻ with N(CH₃)₄⁺", "ωB97M-V": -27.3, "PBE0-D3(BJ)": -21.7, "r²SCAN-D4": -31.0, "LC-ωPBE-D3(BJ)": -26.2, "ωB97M-V in C-PCM": -27.3}, {"member": "NH₂O⁻", "ωB97M-V": -22.0, "PBE0-D3(BJ)": -21.9, "r²SCAN-D4": -28.1, "LC-ωPBE-D3(BJ)": -17.5, "ωB97M-V in C-PCM": -25.9}, {"member": "NH₂OH, by its O", "ωB97M-V": 19.4, "PBE0-D3(BJ)": 25.3, "r²SCAN-D4": 10.7, "LC-ωPBE-D3(BJ)": 21.0, "ωB97M-V in C-PCM": 28.1}, {"member": "HO₂⁻, keeping its O–O bond", "ωB97M-V": 0.3, "PBE0-D3(BJ)": -0.8, "r²SCAN-D4": -7.1, "LC-ωPBE-D3(BJ)": 5.7, "ωB97M-V in C-PCM": -5.5}, {"member": "H₂O₂, keeping its O–O bond", "ωB97M-V": 56.1, "PBE0-D3(BJ)": 59.6, "r²SCAN-D4": 44.9, "LC-ωPBE-D3(BJ)": 59.0, "ωB97M-V in C-PCM": 64.6}, {"member": "acetic acid", "ωB97M-V": 48.8, "PBE0-D3(BJ)": 53.8, "r²SCAN-D4": 41.7, "LC-ωPBE-D3(BJ)": 49.9, "ωB97M-V in C-PCM": 61.9}, {"member": "water, helped by acetic acid", "ωB97M-V": 40.1, "r²SCAN-D4": 33.4, "LC-ωPBE-D3(BJ)": 42.6, "ωB97M-V in C-PCM": 46.6}]}, {"quantity": "the free energy of the whole reaction with the neutral reagent, between separate molecules with no explicit water at 25 °C, in kJ/mol", "methods_and_checks": ["Each cluster is a free molecule, whose name gives the bond that breaks after a dash, or as atoms 1 and 2 of its SMILES, and one step's rate isn't a film's etch rate. The functionals' values are def2-TZVPD single points by PySCF 2.15.1, in SMD water unless another continuum is named, on B3LYP-D4's structures, which a learned potential proposed, and with B3LYP-D4's vibrations. Any CCSD(T) is Psi4 1.11's DLPNO, with MP2's correction to the basis limit and ωB97M-V's solvation. The separate reactants are the cluster alone, and the etchant with its waters, each at 1 mol/L but for water, which is pure.", "Against eight measured equilibria, ωB97M-V's net reactions are 28 kJ/mol (109%) too favourable for the four in which HF replaces a borate's OH, and 6 (47%) off on average for the rest.", {"for": ["HF"], "about": "Against the NBS tables (Wagman et al., J. Phys. Chem. Ref. Data 11, Suppl. 2, 1982), ωB97M-V in SMD hydrates a lone HF 14 kJ/mol (43%) too weakly, and a water 4 kJ/mol (16%) too strongly, which by itself makes the side with HF too high."}], "members": [{"member": "water", "ωB97M-V": -0.7, "PBE0-D3(BJ)": -0.2, "r²SCAN-D4": -0.9, "LC-ωPBE-D3(BJ)": 1.0, "CCSD(T)": 1.4, "ωB97M-V in C-PCM": 0.6}, {"member": "HF", "ωB97M-V": -12.5, "PBE0-D3(BJ)": -11.0, "r²SCAN-D4": -15.7, "LC-ωPBE-D3(BJ)": -8.5, "CCSD(T)": -12.9, "ωB97M-V in C-PCM": -8.7}, {"member": "H₃PO₄", "ωB97M-V": 23.7, "PBE0-D3(BJ)": 23.8, "r²SCAN-D4": 23.9, "LC-ωPBE-D3(BJ)": 24.0, "CCSD(T)": 24.0, "ωB97M-V in C-PCM": 25.8}, {"member": "H₂SO₄", "ωB97M-V": 48.9, "PBE0-D3(BJ)": 49.6, "r²SCAN-D4": 48.2, "LC-ωPBE-D3(BJ)": 50.3, "CCSD(T)": 49.7, "ωB97M-V in C-PCM": 48.7}, {"member": "HCl", "ωB97M-V": 31.0, "PBE0-D3(BJ)": 27.8, "r²SCAN-D4": 30.8, "LC-ωPBE-D3(BJ)": 31.6, "CCSD(T)": 33.9, "ωB97M-V in C-PCM": 37.7}, {"member": "NH₃", "ωB97M-V": 30.4, "PBE0-D3(BJ)": 29.0, "r²SCAN-D4": 33.7, "LC-ωPBE-D3(BJ)": 28.1, "CCSD(T)": 34.6, "ωB97M-V in C-PCM": 38.2}, {"member": "NH₂OH, by its O", "ωB97M-V": 17.3, "PBE0-D3(BJ)": 19.8, "r²SCAN-D4": 16.4, "LC-ωPBE-D3(BJ)": 21.9, "CCSD(T)": 18.3, "ωB97M-V in C-PCM": 21.2}, {"member": "H₂O₂, keeping its O–O bond", "ωB97M-V": 40.4, "PBE0-D3(BJ)": 42.5, "r²SCAN-D4": 38.2, "LC-ωPBE-D3(BJ)": 45.6, "CCSD(T)": 41.3, "ωB97M-V in C-PCM": 40.9}, {"member": "acetic acid", "ωB97M-V": 39.1, "PBE0-D3(BJ)": 41.7, "r²SCAN-D4": 39.7, "LC-ωPBE-D3(BJ)": 42.9, "CCSD(T)": 39.7, "ωB97M-V in C-PCM": 40.5}], "agreement": {"margin": 4.0, "all methods": {"on_each_member's_sign": {"agree": 8, "disagree": 0, "too_close_to_tell": 1}, "on_each_pair's_order": {"agree": 28, "disagree": 0, "too_close_to_tell": 8}}, "PBE0-D3(BJ) against ωB97M-V": {"on_each_member's_sign": {"agree": 8, "disagree": 0, "too_close_to_tell": 1}, "on_each_pair's_order": {"agree": 32, "disagree": 0, "too_close_to_tell": 4}, "mean_difference": 0.6, "mean_absolute_difference_as_percent_of_the_mean_size": 6.0, "mean_absolute_difference_in_changes_between_members_as_percent_of_their_mean_size": 9.5}, "r²SCAN-D4 against ωB97M-V": {"on_each_member's_sign": {"agree": 8, "disagree": 0, "too_close_to_tell": 1}, "on_each_pair's_order": {"agree": 34, "disagree": 0, "too_close_to_tell": 2}, "mean_difference": -0.367, "mean_absolute_difference_as_percent_of_the_mean_size": 4.7, "mean_absolute_difference_in_changes_between_members_as_percent_of_their_mean_size": 8.8}, "LC-ωPBE-D3(BJ) against ωB97M-V": {"on_each_member's_sign": {"agree": 8, "disagree": 0, "too_close_to_tell": 1}, "on_each_pair's_order": {"agree": 33, "disagree": 0, "too_close_to_tell": 3}, "mean_difference": 2.14, "mean_absolute_difference_as_percent_of_the_mean_size": 9.8, "mean_absolute_difference_in_changes_between_members_as_percent_of_their_mean_size": 12.4}, "CCSD(T) against ωB97M-V": {"on_each_member's_sign": {"agree": 8, "disagree": 0, "too_close_to_tell": 1}, "on_each_pair's_order": {"agree": 34, "disagree": 0, "too_close_to_tell": 2}, "mean_difference": 1.38, "mean_absolute_difference_as_percent_of_the_mean_size": 5.4, "mean_absolute_difference_in_changes_between_members_as_percent_of_their_mean_size": 7.0}, "ωB97M-V in C-PCM against ωB97M-V": {"on_each_member's_sign": {"agree": 8, "disagree": 0, "too_close_to_tell": 1}, "on_each_pair's_order": {"agree": 30, "disagree": 0, "too_close_to_tell": 6}, "mean_difference": 3.03, "mean_absolute_difference_as_percent_of_the_mean_size": 11.4, "mean_absolute_difference_in_changes_between_members_as_percent_of_their_mean_size": 13.9}}}]}